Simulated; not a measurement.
{"title": "F₂ breaking the C–C back bond of (*C)₂(*CH)CH, on diamond(100)-(2×1), with one H on each dimer atom", "sort": "cleavage of a back bond", "process": "chemical etching, by neutral molecules or atoms in a vacuum, with no ions, light or solvent", "equation": "(*C)₂(*CH)CH + F₂(g) → (*C)(*CH)CHF + *CF", "notation": "A star marks an atom that is bound to the rest of the solid, a dot a dangling bond, and (g) one molecule or atom in the gas.", "surface": "diamond(100)-(2×1), with one H on each dimer atom.", "molecules": ["F₂, fluorine"], "series": [{"series": "A molecule breaks one of a surface atom's bonds (the proton's relay: none; the surface: diamond(100)-(2×1), with one H on each dimer atom; the site: 1; the bond: to *C (a back bond); the atom's end groups: H; the atom's bonds to the solid: 3)", "what_changes": "the etchant", "here": "F₂"}, {"series": "A molecule breaks one of a surface atom's bonds (the etchant: F₂; the proton's relay: none; the surface: diamond(100)-(2×1), with one H on each dimer atom; the site: 1; the atom's end groups: H; the atom's bonds to the solid: 3; the kind of bond: one to the solid)", "what_changes": "the bond", "here": "to *C (a back bond)"}, {"series": "A molecule breaks one of a surface atom's bonds (the etchant: F₂; the proton's relay: none; the atom's end groups: H; the atom's bonds to the solid: 3; the kind of bond: one to the solid)", "what_changes": "the surface and its site, and where an atom has unlike bonds the one that breaks", "here": "diamond(100)-(2×1), with one H on each dimer atom; site 1; (*C)₂(*CH)CH; bond to *C (a back bond)"}], "method": {"slab": "The slab was cut from the bulk crystal, with 8 atomic layers and a back of H-ended dimers. The lowest 3 layers and their H are held. For this record DFT relaxed all but the 64 held atoms of the slab's 160 (C₁₂₈H₃₂), in a periodic cell of 10.06 by 10.06 Å at 90° (1.01 nm²) that is 22.5 Å high.", "dft": "Plane-wave PAW DFT, with a cutoff of 570 eV (around which the plane waves fade out), a 2×2 mesh of k-points shifted from Γ by 0.5 and 0.5 of a step, Gaussian smearing of 0.01 eV and a dipole correction. Each gas is one molecule in a box, at the same cutoff. Structures were converged on r²SCAN+rVV10's own forces, to 0.03 eV/Å unless a doubt says otherwise, by our optimiser, in which a learned potential only chooses the next point. Each energy is then a single point with a search for lower electronic states, magnetic ones included. The values in HSE06-D3(BJ), rev-vdW-DF2, RPBE and ωB97M-V are such single points on r²SCAN+rVV10's structures, and not those methods' own minima or saddles. RPBE has no dispersion term, so can put a state that dispersion binds, as it does a large adsorbed molecule, far too high.", "search": "Paths were searched with the potential PET-MAD (PET-MAD-S 1.6, learned from r²SCAN without spin), with D3(BJ) added. From 2 choices of reacting atoms it relaxed 80 poses with the bonds half made, tried to climb from 2 of them to saddles, and drove the bonds from 26 other starts, and found 0 paths. A path, or another reaction altogether, may exist. Beside those counts, a second search from 22 new starts, with another learned potential, offered DFT no further path. Paths that begin after some other reaction were refused. Products with no other broken bond were also sought from every side of the bond. A further try sought open lines along which to lead the etchant to the bond, but none looked promising in PET-MAD, so DFT followed none.", "zero_point_terms": "They are harmonic, from the vibrations of 12 atoms at and around the reacting bonds, with all the others held.", "warnings": "The optimiser's points go through the program's interface for dynamics, which can warn of a trajectory's energy whenever the search jumps to an unrelated structure. A real change of electronic state at a given structure shows against its single point, and is then listed as a doubt."}, "known_errors": ["Where 17 saddles from the same search were set against experiments, mostly for small molecules on silicon and metals, r²SCAN+rVV10's energy from the gas was off by 0.38 eV on average (70% of their mean size), and too low in 16. Against seven measured activation energies of eliminations from silanes, halodisilanes and germanes in the gas, r²SCAN+rVV10 with zero-point terms was off by 0.18 eV on average (8%), and missed our mark on the changes between like reactions (0.28 eV off, or about 100% of their mean size). On those molecules ωB97M-V (7%) and CCSD(T) (5%) met our marks. The highest step of one atom's removal didn't predict the measured activation energies of eight whole etches of Si and SiO₂, and missed our mark. Three of those, all by halogens or their atoms, had a stage for which no path to a stable product was found, and the other five were off by 0.8 eV on average (about 80%).", "In a random 44 steps with a whole barrier, a harder search from another seed moved that by a mean 0.04 eV (3%), and lowered no highest saddle by over 0.05 eV, but in two it found only a barrier 0.3 or 0.5 eV (5 or 48%) higher. Of eight with a partial or stray path, it lowered one by 1.05 eV (75% of those barriers' mean). Of 11 with no barrier, it gave a saddle in one. ", "Energies are electronic ones, extrapolated to no smearing, with no zero-point, thermal or entropy terms and no spin–orbit coupling. They hold for this slab and coverage, and the slab's size wasn't varied for this case."], "doubts": ["In this step both of the molecule's halves form new bonds. A step in which one atom is taken and the rest escapes as a radical wasn't searched, and may be easier.", "Some of these results are doubtful; see the notes after them."], "reacting_bonds": {"mechanism_searched": "The reacting C atom gains F, and the C atom from which it parts gains F.", "where_the_product's_search_began": "directly", "bonds_to_form": ["C113–F161", "C102–F162"], "bonds_to_break": ["F161–F162", "C113–C102"]}, "outcome": "No path for this step was found, so the barrier is unknown. The search ended thus: “The search with the potential found no path.” The product is the lowest that a separate search with the potential found, relaxed by DFT. That was the first search's, and a lower one was then found.", "values": [{"quantity": "barrier", "definition": "No path was found.", "eV": null}, {"quantity": "reaction energy", "definition": "The energy of the surface after the step less that of the reactants apart. It's negative where the step releases energy.", "eV": {"r²SCAN+rVV10": 0.49, "HSE06-D3(BJ)": 0.86, "rev-vdW-DF2": 0.69, "RPBE": 1.63, "ωB97M-V": 0.68}, "agreement": "The slab's 4 methods with dispersion agree on the sign, and span 0.37 eV, or 76% of r²SCAN+rVV10's value. RPBE, without dispersion, has the same sign as r²SCAN+rVV10.", "zero_point_term_to_add_eV": {"r²SCAN+rVV10": 0.08}}, {"quantity": "reaction energy to the lowest product found", "definition": "The same equation's energy, to the lowest product found, which was built from another form of it by exchanging the places of unlike groups on one or two atoms, and relaxed by DFT. No path to that product was calculated. This case's series take this value. Its route or site: directly. In it C102 is bonded to F162, C117, C86 and C85; C113 is bonded to H145, F161, C116 and C98; F161 is bonded to C113; F162 is bonded to C102.", "eV": {"r²SCAN+rVV10": 0.39, "HSE06-D3(BJ)": 0.68, "rev-vdW-DF2": 0.61, "RPBE": 1.57, "ωB97M-V": 0.45}, "agreement": "The slab's 4 methods with dispersion agree on the sign, and span 0.29 eV, or 74% of r²SCAN+rVV10's value. RPBE, without dispersion, has the same sign as r²SCAN+rVV10."}], "states": {"about": "All of these are r²SCAN+rVV10's, unless a key names another method. An atom's number is its place in the cell, and a bonded neighbour is any atom within about 1.3 times the sum of the covalent radii, which at a saddle can be a mere contact. Energies count from the surface before the step, with any arriving gas far away. Stiff vibrations are the harmonic ones above 1300 cm⁻¹, of the atoms around the reacting bonds alone. A slab's gap and edges are those of the whole thin slab at its k-points, surface states and underside included, so they aren't the material's own. Those points omit Γ, so they can overstate even the slab's gap, and serve only to compare states. Where a molecule has no bound empty level, its LUMO is a state of its box. The dipole is the whole cell's, and is positive where its positive end is on top.", "in_order": [{"state": "the surface before the step", "is": "a minimum", "lengths_Å": {"C113–C102": 1.54}, "stiff_vibrations_per_cm": [1313, 3017, 3026, 3031], "bonded_neighbours_Å": {"C102": "C85 1.53, C117 1.54, C113 1.54, C86 1.56", "C113": "H145 1.09, C98 1.54, C102 1.54, C116 1.62"}, "bader_charges_e": {"C102": 0.01, "C113": 0.01}, "gap_eV": {"r²SCAN+rVV10": 4.38, "HSE06-D3(BJ)": 4.71}, "band_edges_from_the_vacuum_eV": {"r²SCAN+rVV10": {"highest_filled": -4.65, "lowest_empty": -0.27}, "HSE06-D3(BJ)": {"highest_filled": -5.1, "lowest_empty": -0.39}}, "dipole_e_Å": 0.0}, {"state": "the arriving gas", "is": "a molecule of F₂", "lengths_Å": {"F161–F162": 1.4}, "bonded_neighbours_Å": {"F161": "F162 1.40", "F162": "F161 1.40"}, "bader_charges_e": {"F161": 0.0, "F162": 0.0}, "homo_lumo_gap_eV": {"r²SCAN+rVV10": 4.73, "HSE06-D3(BJ)": 7.19}}, {"state": "the surface after the step", "is": "a minimum", "energy_eV": 0.49, "lengths_Å": {"C113–F161": 1.39, "C102–F162": 1.42, "F161–F162": 2.2, "C113–C102": 2.75}, "stiff_vibrations_per_cm": [1305, 1497, 3052, 3101, 3182], "bonded_neighbours_Å": {"C102": "F162 1.42, C117 1.51, C86 1.51, C85 1.60", "C113": "H145 1.08, F161 1.39, C116 1.48", "F161": "C113 1.39", "F162": "C102 1.42"}, "bader_charges_e": {"C102": 0.45, "C113": 0.55, "F161": -0.67, "F162": -0.66, "sum over the atoms from the gas": -1.33}, "gap_eV": {"r²SCAN+rVV10": 3.95, "HSE06-D3(BJ)": 4.49}, "band_edges_from_the_vacuum_eV": {"r²SCAN+rVV10": {"highest_filled": -4.86, "lowest_empty": -0.92}, "HSE06-D3(BJ)": {"highest_filled": -5.33, "lowest_empty": -0.85}}, "dipole_e_Å": -0.25, "other_bonds_since_the_reactants": "C98–C113 parted"}]}, "structures": {"about": "Positions in Å of the reacting groups and the atoms that hold them, with the vacuum along +z. The minima and saddles are r²SCAN+rVV10's. The slab is periodic in its plane, so two bonded atoms may be printed a cell apart.", "the surface before the step": "C85 8.80 7.59 11.31; C86 8.80 10.07 11.49; C98 6.29 8.74 12.31; C102 8.80 8.74 12.31; C113 7.55 8.38 13.12; C116 7.55 6.75 13.10; C117 10.06 8.38 13.12; H145 7.55 8.79 14.13", "the surface after the step": "C85 8.73 7.64 11.41; C86 8.88 10.13 11.43; C98 6.22 8.65 12.41; C102 8.95 8.92 12.34; C113 7.15 7.62 13.95; C116 7.46 6.40 13.18; C117 10.15 8.40 13.10; H145 6.27 7.56 14.57; F161 8.13 7.86 14.91; F162 8.19 9.47 13.40"}, "notes_on_the_results": {"doubts": ["By the surface after the step, C98–C113 parted too. The equation doesn't show that, and the energies include it."]}, "run_times": ["search for the step's paths with the learned potential PET-MAD and D3(BJ), 2 runs (162 atoms): 1,938 to 9,357 s each on 16 vCPUs (AMD EPYC).", "starts for a second search with the learned potential PET-MAD and D3(BJ), 2 runs (162 atoms): 317 to 348 s each on 8 vCPUs (AMD EPYC).", "searches for saddles and their ends with a learned potential, and not DFT, 2 runs (162 atoms): 48 to 337 s each on one shared H100.", "search for the lowest product with the learned potential PET-MAD and D3(BJ) (162 atoms): 292 s on 16 vCPUs (Intel Xeon).", "r²SCAN+rVV10 relaxation, with the learned potential PET-MAD choosing the steps, 4 runs (160 to 162 atoms): 65 to 92 s each on 16 vCPUs (AMD EPYC, AMD EPYC 9755, Intel Xeon).", "r²SCAN+rVV10 single point, with a search for lower electronic states, 8 runs (160 to 162 atoms): 130 to 1,428 s each on 16 vCPUs (AMD EPYC, AMD EPYC 9755, Intel Xeon).", "r²SCAN+rVV10 relaxation of a molecule in the DFT code, with the learned potential PET-MAD choosing the steps (2 atoms): 16 s on 8 vCPUs (AMD EPYC).", "r²SCAN+rVV10 single point of a molecule in the DFT code, with a search for lower electronic states (2 atoms): 18 s on 8 vCPUs (AMD EPYC).", "rev-vdW-DF2 single point of a molecule in the DFT code, with a search for lower electronic states (2 atoms): 8 s on 8 vCPUs (AMD EPYC).", "RPBE single point of a molecule in the DFT code, with a search for lower electronic states (2 atoms): 5 s on 8 vCPUs (AMD EPYC).", "HSE06-D3(BJ) single point of a molecule in the DFT code, with a search for lower electronic states (2 atoms): 14 s on 8 vCPUs (AMD EPYC).", "ωB97M-V single point of a molecule in the DFT code, with a search for lower electronic states (2 atoms): 33 s on 8 vCPUs (AMD EPYC).", "rev-vdW-DF2 single point, with a search for lower electronic states, 5 runs (160 to 162 atoms): 66 to 376 s each on 16 vCPUs (AMD EPYC, AMD EPYC 9755, Intel Xeon).", "RPBE single point, with a search for lower electronic states, 5 runs (160 to 162 atoms): 58 to 271 s each on 16 vCPUs (AMD EPYC, AMD EPYC 9755, Intel Xeon).", "HSE06-D3(BJ) single point, with a search for lower electronic states, 5 runs (160 to 162 atoms): 20 to 28 s each on one H100.", "ωB97M-V single point, with a search for lower electronic states, 3 runs (160 to 162 atoms): 44 to 54 s each on one H100.", "r²SCAN+rVV10 force constants by finite differences in the DFT code, 4 runs (160 to 162 atoms): 567 to 1,948 s each on 16 vCPUs (AMD EPYC, Intel Xeon).", "r²SCAN+rVV10 force constants by finite differences in the DFT code (2 atoms): 20 s on 8 vCPUs (AMD EPYC).", "r²SCAN+rVV10 search for saddles and their ends in the DFT code, with the learned potential PET-MAD choosing the steps, 2 runs (162 atoms): 710 to 742 s each on 16 vCPUs (AMD EPYC).", "search for open lines to the bond with the learned potential PET-MAD and D3(BJ) (162 atoms): 1,570 s on 16 vCPUs (AMD EPYC).", "search for an intact product with the learned potential PET-MAD and D3(BJ) (162 atoms): 523 s on 16 vCPUs (Intel Xeon)."]}